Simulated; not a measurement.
{"formula": "La6Mg23Ir", "space_group": "Fm-3m", "property": "electric field gradients and quadrupole couplings", "method": {"name": "r²SCAN", "program": "dft", "known_error": "In our tests on 74 crystals, 83 quadrupole couplings of various elements lay typically 10% from the measured ones, and within 25% four times in five, though small ones can be far off."}, "notes": ["The gradients are for atoms at rest. Vzz is the tensor's principal value of largest size. A coupling is the size of eQVzz/h, for the isotope's tabulated quadrupole moment Q (Stone, IAEA, INDC(NDS)-0833, 2021). A site's number counts its element's sites in the structure's order.", "Spin–orbit coupling is left out, which can move the gradients at and beside Ir. In our tests it moved some heavy elements' by next to nothing, and Bi's in Bi₂Se₃ by over half."], "caution": "Some of these results are doubtful; see the notes after them.", "values": {"sites": {"La": {"Vzz_1e21_V_per_m2": 4.11, "asymmetry": 0.0, "Vzz_axis": "along ⟨100⟩ (towards a neighbouring Ir)", "isotope": "139La", "quadrupole_coupling_size_MHz": 20.5, "highest_NQR_line_MHz": 4.38}, "Mg1": {"Vzz_1e21_V_per_m2": 0.0}, "Mg2": {"Vzz_1e21_V_per_m2": -0.43, "asymmetry": 0.3, "isotope": "25Mg", "quadrupole_coupling_size_MHz": 2.05, "highest_NQR_line_MHz": 0.604}, "Mg3": {"Vzz_1e21_V_per_m2": -0.35, "asymmetry": 0.0, "isotope": "25Mg", "quadrupole_coupling_size_MHz": 1.69, "highest_NQR_line_MHz": 0.507}, "Mg4": {"Vzz_1e21_V_per_m2": -0.1, "asymmetry": 0.0, "isotope": "25Mg", "quadrupole_coupling_size_MHz": 0.504, "highest_NQR_line_MHz": 0.151}, "Ir": {"Vzz_1e21_V_per_m2": 0.0}}}, "structure": {"cell": {"a": 14.648}, "sites": [["La", "24e", 0.3024, 0, 0], ["Mg", "4a", 0, 0, 0], ["Mg", "24d", 0, 0.25, 0.25], ["Mg", "32f", 0.1215, 0.1215, 0.1215], ["Mg", "32f", 0.3263, 0.3263, 0.3263], ["Ir", "4b", 0.5, 0.5, 0.5]], "relaxed_in": "r²SCAN", "starting_structure": "a guess, made by putting other elements into another crystal's structure, and relaxing or resizing it with learned potentials"}, "ground_state": {"method": "r²SCAN", "program": "dft", "energy_above_hull_meV_per_atom": 0, "magnetic_order": "none"}, "notes_on_the_results": {"notes": ["Among the atoms of La, Vzz lies along 3 different directions.", "At Mg2, Mg3 and Mg4, a coarser mesh of k-points may change the gradient by up to a quarter, or by 0.04 × 10²¹ V/m² where it is small."]}, "run_times": {"this_property": ["r²SCAN single point with electric field gradients (30 atoms, 5×5×5 k-mesh): 7 s on 16 vCPUs (AMD EPYC).", "r²SCAN single point with electric field gradients (30 atoms, 4×4×4 k-mesh): 22 s on 4 vCPUs (Intel Xeon).", "Together these used 3.3 vCPU-minutes."]}}